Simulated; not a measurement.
{"material": "ZrO2 with Er on 6.25% of the cation sites and compensating vacancies on 1.56% of the O sites, as a (001) film at -2% biaxial strain", "series": ["ZrO2 with 2 X on cation sites and 1 anion vacancy, in a cell of 32 formula units, as a (001) film at -2% strain: the element X changes", "Fluorite oxides with 2 Er on cation sites and 1 anion vacancy, in a cell of 32 formula units, as a (001) film at -2% strain: the host changes", "ZrO2 with 2 Er on cation sites and 1 anion vacancy, in a cell of 32 formula units, as a (001) film: the strain changes"], "method": "Plane-wave PAW DFT in our DFT code, with static nuclei, in a neutral periodic cell of 32 formula units, Zr30Er2O63. Structures were searched with the learned potential PET-MAD, which also proposed the steps, and relaxed on r²SCAN+rVV10's forces at the k-point (¼, ¼, ¼). Values in r²SCAN, PBEsol and LDA are each relaxed again in that functional, on its own lattice, and HSE06's are single points on the r²SCAN+rVV10 structures. Energies, gaps and charges are taken on four k-points that include Γ, after a search for lower electronic states, which also tries spin in the main method, and in the others if the gap is narrow. A gap is between the last filled and the first empty level there, a defect's included. The smooth cutoff is centred at 570 eV, or 510 eV in HSE06. The film is a bulk cell with no surfaces, whose plane is held at this strain from the same composition's stress-free polar phase (positive is tensile). It can stretch and shear out of that plane. The polar phase's long axis is a, its polar and spacer layers alternate along b, and its polar axis is c. Space groups are those of the pure oxides. Each phase was tested for a plateau by relaxing its atoms further, towards 0.001 eV/Å, and then its cell if they moved, and any fall of over 0.5 meV per formula unit was kept. The cations are in one fixed quasi-random arrangement. The 4f shell of Er is held in the core. Coordinations are Hoppe's effective ones, with their weighted bond lengths. PET-MAD tried each compensating vacancy or guest anion on each site in turn, separately in each stress-free phase. The search for the tetragonal phase leans against forms in which Hf and Zr lose their eighth bond, and of two searches for a sevenfold phase, one that keeps it whole is preferred to one that half collapses. Each rival phase is clamped to the same plane, in the lowest of the orientations that fit it best. The polar phase has the film's named orientation, and is listed again in its own lowest one, which is the fair match for its rivals. Lattices are in the first one's axes. The orientations that are tried follow the pure phase's shape and symmetry, so with dopants or vacancies an untried one can lie lower. The other methods keep the main one's orientations, which needn't be their lowest, as the functionals differ in how far they favour a denser one. A phase that wasn't found may last in an orientation that fits less well. Two cells' levels are lined up by the mean electrostatic potential at their O atoms. There is no vibrational, surface or interface energy.", "known_errors": ["The checks against measurements give mean differences, for r²SCAN+rVV10 unless another method is named. Our marks were set beforehand. A value's is in brackets, and changes between compositions or stresses have to be within 50% of their size, with 80% going the right way.", "The polar phase's lattice constants, against measured ones of HfO2 with Ce, Y or Zr and of ZrO2: 0.6% off on 16 values (mark 1%). This met our marks.", "The HSE06 gap, against a film of Hf0.5Zr0.5O2: 6% too high on 1 value (mark 10%). This met our marks.", "The tetragonal phase's energy over the monoclinic's at 0 K, against the heats of that change in hot HfO2 and ZrO2: 28% too high on 2 values (mark 30%); the change is 98% off. This missed our marks.", "Whether the dopants with which one lab found a high remanent polarisation (Y, La, Sr, Ba, Nd, Sm and Er) favour polar over monoclinic HfO2, at 6.25%, more than those with a low one (Al, Ga, In, Mg, Co and Ni): 42 of 42 pairs go the right way. This met our marks. The order within either group wasn't tested.", "Which way HfO2's phases move with more Y, Sr, Ba, Mg or Ce, against experiment: 5 of 6 go the right way. This met our marks. The wrong one is Mg's.", "Other dopants weren't checked, nor the effects of vacancies or strain.", "VASP's r²SCAN+rVV10 differs by 6% on 23 energies (of 36 meV per formula unit on average).", "In undoped crystals, on 33 energies (of 47 meV per formula unit on average), the differences from the RPA are 6% for r²SCAN+rVV10, 33% for r²SCAN, 13% for PBEsol, 35% for LDA and 50% for HSE06.", "A doped cell's stress-free phases are searched twice, the second time harder. So a lower form may remain.", "Another quasi-random arrangement of the dopants changed 84 energies between phases by 24% on average, and 28 meV per formula unit at most."], "energy_over_the_polar_phase_meV_per_formula_unit": {"monoclinic (P2₁/c)": {"r²SCAN+rVV10": -12.2, "r²SCAN": -28.0, "PBEsol": -28.1, "LDA": -13.2, "HSE06": -36.4, "methods_agree_on_the_sign": "yes"}, "antipolar orthorhombic (Pbca)": {"r²SCAN+rVV10": -39.9, "r²SCAN": -35.0, "PBEsol": -36.3, "LDA": -40.0, "HSE06": -30.8, "methods_agree_on_the_sign": "yes"}, "tetragonal (P4₂/nmc)": {"r²SCAN+rVV10": -13.9, "r²SCAN": -6.0, "PBEsol": -14.0, "LDA": -37.1, "HSE06": -7.1, "methods_agree_on_the_sign": "yes"}, "best-oriented polar": {"r²SCAN+rVV10": -24.6, "r²SCAN": -23.4, "PBEsol": -23.6, "LDA": -25.3, "HSE06": -22.2, "methods_agree_on_the_sign": "yes"}}, "lowest_of_these": {"r²SCAN+rVV10": "antipolar", "r²SCAN": "antipolar", "PBEsol": "antipolar", "LDA": "antipolar", "HSE06": "monoclinic"}, "changes": {"from": "ZrO2 with Er on 6.25% of the cation sites and compensating vacancies on 1.56% of the O sites, as a (001) film at 0% biaxial strain", "the monoclinic (P2₁/c) phase's energy over that of the polar phase in the film's named orientation, in meV per formula unit": {"r²SCAN+rVV10": 7.6, "r²SCAN": 6.0, "PBEsol": 8.8, "LDA": 10.7, "HSE06": 8.2, "methods_agree_on_the_sign": "yes"}, "the antipolar orthorhombic (Pbca) phase's energy over that of the polar phase in the film's named orientation, in meV per formula unit": {"r²SCAN+rVV10": -32.2, "r²SCAN": -31.3, "PBEsol": -30.8, "LDA": -32.2, "HSE06": -29.6, "methods_agree_on_the_sign": "yes"}, "the tetragonal (P4₂/nmc) phase's energy over that of the polar phase in the film's named orientation, in meV per formula unit": {"r²SCAN+rVV10": -22.4, "r²SCAN": -19.1, "PBEsol": -24.3, "LDA": -33.5, "HSE06": -22.3, "methods_agree_on_the_sign": "yes"}, "the best-oriented polar phase's energy over that of the polar phase in the film's named orientation, in meV per formula unit": {"r²SCAN+rVV10": -24.6, "r²SCAN": -23.4, "PBEsol": -23.6, "LDA": -25.3, "HSE06": -22.2, "methods_agree_on_the_sign": "yes"}, "the polar phase's gap, in eV": {"r²SCAN+rVV10": 0.01, "r²SCAN": 0.0, "PBEsol": 0.0, "LDA": 0.02, "HSE06": 0.01, "methods_agree_on_the_sign": "too close to tell"}, "the polar phase's last filled and first empty levels, in eV": {"HSE06": [0.04, 0.06]}}, "phases": {"polar orthorhombic (Pca2₁)": {"search": "PET-MAD relaxed 17 starts, of which 17 kept this phase, and r²SCAN+rVV10 refined 1.", "r²SCAN+rVV10": {"a_b_c_A": [5.173, 4.974, 5.18], "angles_deg": [89.7, 89.9, 90.0], "volume_per_cation_site_A3": 33.32, "by_element": {"Er": {"coordination": 6.4, "bond_A": 2.234, "bader_charge_e": 2.19}, "Zr": {"coordination": 6.7, "bond_A": 2.129, "bader_charge_e": 2.68}, "O": {"coordination": 3.4, "bond_A": 2.131, "bader_charge_e": -1.35}}, "mean_anion_shifts_from_fluorite_A": {"tetragonal_along_a": 0.332, "polar_along_c": 0.283, "antipolar_along_c": 0.278}, "mean_stress_in_the_plane_GPa": -9.4, "rms_shift_from_the_pure_phase_A": 0.1}, "r²SCAN": {"a_b_c_A": [5.189, 4.985, 5.192], "angles_deg": [89.7, 89.9, 90.0]}, "PBEsol": {"a_b_c_A": [5.159, 4.963, 5.17], "angles_deg": [89.7, 89.9, 90.0]}, "LDA": {"a_b_c_A": [5.115, 4.93, 5.134], "angles_deg": [89.7, 89.9, 90.0]}, "gap_eV": {"r²SCAN+rVV10": 3.73, "r²SCAN": 3.8, "PBEsol": 3.33, "LDA": 3.33, "HSE06": 4.84}, "lowest_sites_found": [{"what": "anion vacancy", "bonded_sites": ["Er", "Zr", "Zr"], "nearest_dopant_A": 2.0}]}, "monoclinic (P2₁/c)": {"search": "PET-MAD relaxed 20 starts, of which 20 kept this phase, and r²SCAN+rVV10 refined 4.", "r²SCAN+rVV10": {"a_b_c_A": [5.173, 4.974, 5.393], "angles_deg": [97.8, 90.1, 90.0], "volume_per_cation_site_A3": 34.38, "by_element": {"Er": {"coordination": 6.8, "bond_A": 2.24, "bader_charge_e": 2.2}, "Zr": {"coordination": 6.5, "bond_A": 2.119, "bader_charge_e": 2.67}, "O": {"coordination": 3.4, "bond_A": 2.124, "bader_charge_e": -1.34}}, "mean_stress_in_the_plane_GPa": -9.6}, "r²SCAN": {"a_b_c_A": [5.189, 4.985, 5.426], "angles_deg": [97.9, 90.1, 90.0]}, "PBEsol": {"a_b_c_A": [5.159, 4.963, 5.399], "angles_deg": [98.1, 90.1, 90.0]}, "LDA": {"a_b_c_A": [5.115, 4.93, 5.351], "angles_deg": [98.2, 90.0, 90.0]}, "gap_eV": {"r²SCAN+rVV10": 4.04, "r²SCAN": 4.09, "PBEsol": 3.6, "LDA": 3.55, "HSE06": 5.16}, "last_filled_and_first_empty_levels'_shifts_from_the_polar_phase_eV": {"HSE06": [-0.14, 0.17]}, "lowest_sites_found": [{"what": "anion vacancy", "bonded_sites": ["Zr", "Zr", "Zr"], "nearest_dopant_A": 3.5}]}, "antipolar orthorhombic (Pbca)": {"search": "PET-MAD relaxed 18 starts, of which 18 kept this phase, and r²SCAN+rVV10 refined 1.", "r²SCAN+rVV10": {"a_b_c_A": [5.173, 4.974, 5.281], "angles_deg": [90.3, 90.0, 90.0], "volume_per_cation_site_A3": 33.97, "by_element": {"Er": {"coordination": 6.4, "bond_A": 2.249, "bader_charge_e": 2.2}, "Zr": {"coordination": 6.7, "bond_A": 2.146, "bader_charge_e": 2.69}, "O": {"coordination": 3.4, "bond_A": 2.149, "bader_charge_e": -1.35}}, "mean_stress_in_the_plane_GPa": -0.1}, "r²SCAN": {"a_b_c_A": [5.189, 4.985, 5.291], "angles_deg": [90.3, 90.0, 90.0]}, "PBEsol": {"a_b_c_A": [5.159, 4.963, 5.269], "angles_deg": [90.3, 90.0, 90.0]}, "LDA": {"a_b_c_A": [5.115, 4.93, 5.231], "angles_deg": [90.3, 90.0, 90.0]}, "gap_eV": {"r²SCAN+rVV10": 3.82, "r²SCAN": 3.91, "PBEsol": 3.43, "LDA": 3.39, "HSE06": 4.94}, "last_filled_and_first_empty_levels'_shifts_from_the_polar_phase_eV": {"HSE06": [-0.16, -0.06]}, "lowest_sites_found": [{"what": "anion vacancy", "bonded_sites": ["Er", "Zr", "Zr"], "nearest_dopant_A": 2.0}]}, "tetragonal (P4₂/nmc)": {"search": "PET-MAD relaxed 18 starts, of which 18 kept this phase, and r²SCAN+rVV10 refined 2.", "r²SCAN+rVV10": {"a_b_c_A": [5.173, 4.974, 5.137], "angles_deg": [90.3, 90.0, 90.0], "volume_per_cation_site_A3": 33.04, "by_element": {"Er": {"coordination": 7.7, "bond_A": 2.296, "bader_charge_e": 2.23}, "Zr": {"coordination": 6.9, "bond_A": 2.15, "bader_charge_e": 2.69}, "O": {"coordination": 3.5, "bond_A": 2.158, "bader_charge_e": -1.35}}, "mean_stress_in_the_plane_GPa": -6.5, "rms_shift_from_the_pure_phase_A": 0.12, "share_of_Hf_and_Zr_with_eight_bonds_of_those_that_vacancies_allow": 0.99}, "r²SCAN": {"a_b_c_A": [5.189, 4.985, 5.15], "angles_deg": [90.3, 90.0, 90.0]}, "PBEsol": {"a_b_c_A": [5.159, 4.963, 5.123], "angles_deg": [90.3, 90.0, 90.0]}, "LDA": {"a_b_c_A": [5.115, 4.93, 5.079], "angles_deg": [90.3, 90.0, 90.0]}, "gap_eV": {"r²SCAN+rVV10": 4.45, "r²SCAN": 4.47, "PBEsol": 3.88, "LDA": 3.85, "HSE06": 5.58}, "last_filled_and_first_empty_levels'_shifts_from_the_polar_phase_eV": {"HSE06": [-0.06, 0.67]}, "lowest_sites_found": [{"what": "anion vacancy", "bonded_sites": ["Zr", "Zr", "Zr", "Zr"], "nearest_dopant_A": 4.0}]}, "best-oriented polar": {"search": "PET-MAD relaxed 18 starts, of which 18 kept this phase, and r²SCAN+rVV10 refined 1.", "r²SCAN+rVV10": {"a_b_c_A": [5.173, 4.974, 5.303], "angles_deg": [90.2, 89.9, 90.0], "volume_per_cation_site_A3": 34.11, "by_element": {"Er": {"coordination": 6.3, "bond_A": 2.248, "bader_charge_e": 2.2}, "Zr": {"coordination": 6.6, "bond_A": 2.141, "bader_charge_e": 2.68}, "O": {"coordination": 3.4, "bond_A": 2.144, "bader_charge_e": -1.35}}, "mean_stress_in_the_plane_GPa": -1.2}, "r²SCAN": {"a_b_c_A": [5.189, 4.985, 5.318], "angles_deg": [90.2, 89.9, 90.0]}, "PBEsol": {"a_b_c_A": [5.159, 4.963, 5.289], "angles_deg": [90.2, 89.9, 90.0]}, "LDA": {"a_b_c_A": [5.115, 4.93, 5.246], "angles_deg": [90.2, 89.9, 90.0]}, "gap_eV": {"r²SCAN+rVV10": 3.75, "r²SCAN": 3.82, "PBEsol": 3.36, "LDA": 3.33, "HSE06": 4.86}, "last_filled_and_first_empty_levels'_shifts_from_the_polar_phase_eV": {"HSE06": [-0.07, -0.05]}}, "non-polar orthorhombic (Pbcn)": {"not_found": "It wasn't found without stress, so it wasn't tried as a film."}}, "r²SCAN+rVV10_structure_of_the_polar_phase": {"cell_A": [[10.347, 0.0, 0.0], [0.0, 9.947, 0.0], [0.013, 0.058, 10.36]], "fractional_positions": {"Er": "0.0130 0.0055 0.0034; 0.2348 0.5134 0.2597", "Zr": "0.0157 0.0100 0.4980; 0.9830 0.2427 0.2490; 0.9817 0.2405 0.7498; 0.0167 0.5094 0.0003; 0.0139 0.5107 0.5029; 0.9846 0.7409 0.2493; 0.9826 0.7398 0.7501; 0.2361 0.0142 0.2526; 0.2318 0.0068 0.7464; 0.2594 0.2327 0.9834; 0.2648 0.2404 0.5024; 0.2333 0.5094 0.7486; 0.2650 0.7407 0.9975; 0.2651 0.7446 0.5022; 0.5151 0.0084 0.0040; 0.5165 0.0064 0.5036; 0.5019 0.2366 0.2594; 0.4860 0.2405 0.7516; 0.5135 0.5107 0.9962; 0.5129 0.5128 0.4966; 0.4832 0.7431 0.2478; 0.4840 0.7405 0.7496; 0.7401 0.0070 0.2503; 0.7345 0.0084 0.7522; 0.7657 0.2417 0.9997; 0.7679 0.2415 0.5018; 0.7318 0.5120 0.2485; 0.7323 0.5093 0.7477; 0.7672 0.7378 0.9957; 0.7660 0.7415 0.4996", "O": "0.1400 0.1524 0.1270; 0.1198 0.1526 0.3751; 0.1293 0.1469 0.6231; 0.1214 0.1483 0.8673; 0.0728 0.4043 0.1756; 0.1792 0.4121 0.4485; 0.0622 0.4140 0.6883; 0.1880 0.4128 0.9360; 0.1266 0.6554 0.1230; 0.1169 0.6500 0.3786; 0.1314 0.6469 0.6260; 0.1180 0.6427 0.8737; 0.0679 0.9164 0.2011; 0.1889 0.9190 0.4367; 0.0649 0.9101 0.6781; 0.1884 0.9063 0.9218; 0.3825 0.1387 0.1286; 0.3733 0.1085 0.3769; 0.3830 0.1064 0.6256; 0.3690 0.0984 0.8744; 0.4161 0.3550 0.4037; 0.3154 0.3372 0.6827; 0.4295 0.3398 0.9310; 0.3823 0.6059 0.1234; 0.3721 0.6175 0.3808; 0.3806 0.6033 0.6258; 0.3678 0.6050 0.8733; 0.3207 0.8512 0.1718; 0.4340 0.8452 0.4276; 0.3183 0.8395 0.6790; 0.4388 0.8376 0.9318; 0.6369 0.1444 0.1284; 0.6226 0.1430 0.3809; 0.6332 0.1465 0.6287; 0.6146 0.1452 0.8794; 0.5522 0.4104 0.1755; 0.6731 0.4043 0.4229; 0.5640 0.4089 0.6741; 0.6802 0.4092 0.9267; 0.6302 0.6464 0.1244; 0.6178 0.6472 0.3740; 0.6293 0.6455 0.6227; 0.6191 0.6462 0.8726; 0.5653 0.9169 0.1857; 0.6855 0.9107 0.4318; 0.5653 0.9112 0.6822; 0.6830 0.9128 0.9352; 0.8796 0.1112 0.1314; 0.8691 0.1050 0.3778; 0.8817 0.1035 0.6252; 0.8624 0.1096 0.8726; 0.8125 0.3440 0.1808; 0.9304 0.3427 0.4292; 0.8152 0.3409 0.6777; 0.9358 0.3373 0.9334; 0.8802 0.6028 0.1244; 0.8657 0.6039 0.3738; 0.8793 0.6047 0.6251; 0.8670 0.5963 0.8734; 0.8185 0.8406 0.1752; 0.9344 0.8384 0.4326; 0.8131 0.8384 0.6808; 0.9295 0.8292 0.9234"}}, "run_times": ["one phase's search with PET-MAD, and its r²SCAN+rVV10 relaxations in our DFT code, 10 runs (95 atoms): 337 to 1,878 s each on 8 vCPUs (AMD EPYC).", "tighter r²SCAN+rVV10 relaxations of the phases in our DFT code, 6 runs (95 atoms): 51 to 155 s each on 8 vCPUs (AMD EPYC 9755, Intel Xeon).", "one phase's r²SCAN+rVV10 relaxations in our DFT code as a clamped film, with starts and steps from PET-MAD, 5 runs (95 atoms): 146 to 452 s each on 8 vCPUs (AMD EPYC, AMD EPYC 9755, Intel Xeon).", "r²SCAN+rVV10 single points in our DFT code, with a search for lower electronic states and Bader charges (95 atoms): 1,344 s on 8 vCPUs (AMD EPYC 9755).", "the phases, bands and saddle relaxed again in r²SCAN, in our DFT code, with steps from PET-MAD (95 atoms): 1,646 s on 8 vCPUs (AMD EPYC 9755).", "tighter r²SCAN relaxations of the phases in our DFT code (95 atoms): 306 s on 8 vCPUs (AMD EPYC 9755).", "r²SCAN single points in our DFT code, with a search for lower electronic states (95 atoms): 691 s on 8 vCPUs (AMD EPYC 9755).", "the phases, bands and saddle relaxed again in PBEsol, in our DFT code, with steps from PET-MAD (95 atoms): 2,114 s on 8 vCPUs (AMD EPYC 9755).", "tighter PBEsol relaxations of the phases in our DFT code (95 atoms): 188 s on 8 vCPUs (AMD EPYC 9755).", "PBEsol single points in our DFT code, with a search for lower electronic states (95 atoms): 554 s on 8 vCPUs (AMD EPYC 9755).", "the phases, bands and saddle relaxed again in LDA, in our DFT code, with steps from PET-MAD (95 atoms): 1,511 s on 8 vCPUs (AMD EPYC 9755).", "tighter LDA relaxations of the phases in our DFT code (95 atoms): 248 s on 8 vCPUs (AMD EPYC 9755).", "LDA single points in our DFT code, with a search for lower electronic states (95 atoms): 535 s on 8 vCPUs (AMD EPYC 9755).", "HSE06 single points in our DFT code, with a search for lower electronic states (95 atoms): 60 s on one H100."]}